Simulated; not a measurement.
{"material": "Na₀.₅Ag₀.₅TaO₃/Ca₀.₅Pb₀.₅SnO₃ on NdScO₃(001)", "family": "junctions of perovskite oxides", "design": {"substrate": "NdScO3", "face": "001", "first": "Na0.5Ag0.5TaO3", "second": "Ca0.5Pb0.5SnO3"}, "junction": "Na₀.₅Ag₀.₅TaO₃/Ca₀.₅Pb₀.₅SnO₃ on NdScO₃(001)", "structure": "perovskite", "substrate": "NdScO₃", "face": "(001)", "method": {"program": "dft", "version": "0.2.0 for most permittivities and relaxations of superlattices", "settings": "PAW at 520 eV. Each layer is relaxed in r²SCAN as a strained bulk crystal. Its band edges are those of a dielectric-dependent hybrid, which is PBE0 with its share of exact exchange set once to the inverse of the layer's electronic permittivity in r²SCAN. r²SCAN adds the shifts from a finer k-mesh and from spin–orbit coupling. The potentials at the atoms of an r²SCAN superlattice line up the two layers, whose middles are held while the interfaces relax, and the barriers are the mean of its two interfaces'."}, "check_against_measurements": {"summary": "The barrier for holes was compared with five measured junctions (Schafranek et al., 2011; Treske et al., 2015; Baniecki et al., 2017; Kim et al., 2019; Hoffmann et al., 2026), which are too few for a verdict. Two of the five are photoemission values that their authors think 0.3 and 0.4 eV too small, and two more junctions were left out since laboratories disagree. Its mean error was 0.58 eV in a value, more than the measured values' mean size of 0.34 eV, and 0.43 eV in a change between two junctions, which beats predicting no change (0.73 eV) only through one of the five. Two barriers calculated as 1.1 eV were measured as 0.16 and 0.30 eV, and one calculated as −0.54 eV as 0.15 eV. HSE06, which hadn't been chosen beforehand, did better on the same five, with 0.37 eV in a value and 0.16 eV in a change. The barrier for electrons did worse than predicting no change, with a mean error of 1.2 eV on six junctions, whose values were derived from valence offsets and gaps, or from tunnelling fits that their authors call underestimates (Kim et al., 2017 and 2019; Cho et al., 2021). Alloys and the gaps are unchecked.", "properties": {"barrier for holes": {"bar": "missed, with too few cases, an error in a change of 0.43 eV, against a bar of 0.35 and 0.73 for predicting no change, and an error in a value of 0.58 eV, against a bar of 0.17", "least_change_taken_as_resolved": "0.75 eV"}}, "failed": {"barrier for electrons": "an error in a change of 0.83 eV, against a bar of 0.13 and 0.27 for predicting no change"}}, "warnings": "An alloy is one small ordered cell, the interfaces are undoped, and the atoms don't vibrate. Whether a layer could be grown, or would relax its strain, separate or take another structure, is untested. Each bulk layer keeps a centre of inversion, so a ferroelectric is calculated unpolarised. The superlattice's free planes can polarise. In five junctions with a titanate, barring their moves in the plane changed the r²SCAN line-up by up to 0.05 eV. Relaxed in the DFT code's r²SCAN, eleven alloys' lattice constants lay from 0.1% below to 0.8% above the interpolated ones, so an alloy's strains can be out by that much. Two B cations in equal amounts are in rock-salt order, whose gap may be far from a random alloy's. The layers share an AO plane at one interface and a BO₂ plane at the other, and the barriers are the mean of the two. Those planes leave no charge even where the cations' valences differ, so any electron gas is left out.", "definitions": "The barrier for electrons is the second layer's conduction edge less the first's, and that for holes is the first's valence edge less the second's. Of the four methods, the last is the result, and the only one that the check against measurements speaks of. The substrate only sets the lattice in the plane. Strain is positive under tension, against a lattice that in an alloy is interpolated linearly between calculated ones.", "barriers_from_the_first_layer_into_the_second_eV": {"r²SCAN": {"electrons": 0.177, "holes": -0.27}, "HSE06": {"electrons": 0.022, "holes": -0.463}, "dielectric-dependent hybrid": {"electrons": 0.069, "holes": -0.301}, "that hybrid with spin–orbit coupling": {"electrons": 0.12, "holes": -0.296}}, "calculated_alignment": "staggered (type II)", "layers": [{"material": "Na₀.₅Ag₀.₅TaO₃", "is_an_ordered_model_of_an_alloy": true, "strains_along_the_cell_vectors_in_the_plane_percent": [2.92, 2.92], "principal_strains_in_the_plane_percent": [2.92, 2.92], "strain_along_the_growth_percent": -0.8, "mean_bonds_A": {"Ta–O": 2.005}, "mean_B_O_B_angles_degrees": {"in the plane": 166.6, "across the plane": 159.5}, "electronic_permittivity_r2scan": 5.32, "share_of_exact_exchange": 0.188, "orbitals_of_the_edges_r2scan": {"valence": {"O 2p": 0.726, "Ag 4d": 0.272}, "conduction": {"Ta 5d": 0.999}}, "gap_eV": {"r²SCAN": 2.377, "HSE06": 3.381, "dielectric-dependent hybrid": 3.584, "that hybrid with spin–orbit coupling": 3.508}, "structure_before_relaxing_A": {"symbols": ["O", "O", "O", "O", "O", "O", "O", "O", "O", "O", "O", "O", "Ta", "Ta", "Ta", "Ta", "Na", "Ag", "Na", "Ag"], "cell": [[5.683, 0.0, 0.0], [0.0, 5.683, 0.0], [0.0, 0.0, 7.676483]], "positions": [[1.278675, 1.562825, -0.191895], [4.120175, 1.278675, 0.191895], [1.562825, 4.404325, -0.191895], [4.404325, 4.120175, 0.191895], [0.284176, 0.0, 1.919121], [2.557324, 2.8415, 1.919121], [1.278675, 1.562825, 4.030136], [4.120175, 1.278675, 3.646347], [1.562825, 4.404325, 4.030136], [4.404325, 4.120175, 3.646347], [-0.284176, 0.0, 5.757362], [3.125676, 2.8415, 5.757362], [0.0, 0.0, 0.0], [2.8415, 2.8415, 0.0], [0.0, 0.0, 3.838241], [2.8415, 2.8415, 3.838241], [2.8415, 0.0, 1.919121], [0.0, 2.8415, 1.919121], [2.8415, 0.0, 5.757362], [0.0, 2.8415, 5.757362]]}, "structure_after_relaxing_A": {"symbols": ["O", "O", "O", "O", "O", "O", "O", "O", "O", "O", "O", "O", "Ta", "Ta", "Ta", "Ta", "Na", "Ag", "Na", "Ag"], "cell": [[5.683, 0.0, 0.0], [0.0, 5.683, 0.0], [0.0, 0.0, 7.747187]], "positions": [[1.438459, 1.404455, 7.511552], [4.243783, 1.403719, 0.235171], [1.439217, 4.279281, 7.512016], [4.244541, 4.278545, 0.235635], [0.346023, 0.000464, 1.936797], [2.486851, 2.841299, 1.936797], [1.438459, 1.404455, 4.109228], [4.243783, 1.403719, 3.638422], [1.439217, 4.279281, 4.108764], [4.244541, 4.278545, 3.637958], [5.336977, -0.000464, 5.81039], [3.196149, 2.841701, 5.81039], [-0.0, -0.0, 0.0], [2.8415, 2.8415, 0.0], [-0.0, -0.0, 3.873593], [2.8415, 2.8415, 3.873593], [2.867052, -0.000121, 1.936797], [-0.03233, 2.841416, 1.936797], [2.815948, 0.000121, 5.81039], [0.03233, 2.841584, 5.81039]]}}, {"material": "Ca₀.₅Pb₀.₅SnO₃", "is_an_ordered_model_of_an_alloy": true, "strains_along_the_cell_vectors_in_the_plane_percent": [0.12, 0.12], "principal_strains_in_the_plane_percent": [0.12, 0.12], "strain_along_the_growth_percent": -0.06, "mean_bonds_A": {"Sn–O": 2.067}, "mean_B_O_B_angles_degrees": {"in the plane": 153.1, "across the plane": 151.7}, "electronic_permittivity_r2scan": 4.72, "share_of_exact_exchange": 0.212, "orbitals_of_the_edges_r2scan": {"valence": {"O 2s": 0.008, "O 2p": 0.686, "Sn 5p": 0.012, "Pb 6s": 0.291}, "conduction": {"O 2s": 0.141, "O 2p": 0.28, "Sn 5s": 0.499, "Ca 4s": 0.023, "Pb 6s": 0.051}}, "gap_eV": {"r²SCAN": 2.284, "HSE06": 2.94, "dielectric-dependent hybrid": 3.352, "that hybrid with spin–orbit coupling": 3.332}, "structure_before_relaxing_A": {"symbols": ["O", "O", "O", "O", "O", "O", "O", "O", "O", "O", "O", "O", "Sn", "Sn", "Sn", "Sn", "Ca", "Pb", "Ca", "Pb"], "cell": [[5.683, 0.0, 0.0], [0.0, 5.683, 0.0], [0.0, 0.0, 8.021066]], "positions": [[1.278675, 1.562825, -0.200529], [4.120175, 1.278675, 0.200529], [1.562825, 4.404325, -0.200529], [4.404325, 4.120175, 0.200529], [0.284147, 0.0, 2.005267], [2.557353, 2.8415, 2.005267], [1.278675, 1.562825, 4.211062], [4.120175, 1.278675, 3.810005], [1.562825, 4.404325, 4.211062], [4.404325, 4.120175, 3.810005], [-0.284147, 0.0, 6.0158], [3.125647, 2.8415, 6.0158], [0.0, 0.0, 0.0], [2.8415, 2.8415, 0.0], [0.0, 0.0, 4.010533], [2.8415, 2.8415, 4.010533], [2.8415, 0.0, 2.005267], [0.0, 2.8415, 2.005267], [2.8415, 0.0, 6.0158], [0.0, 2.8415, 6.0158]]}, "structure_after_relaxing_A": {"symbols": ["O", "O", "O", "O", "O", "O", "O", "O", "O", "O", "O", "O", "Sn", "Sn", "Sn", "Sn", "Ca", "Pb", "Ca", "Pb"], "cell": [[5.683, 0.0, 0.0], [0.0, 5.683, 0.0], [0.0, 0.0, 8.02242]], "positions": [[1.238866, 1.595859, 7.669705], [4.001878, 1.17044, 0.385265], [1.681122, 4.51256, 7.637154], [4.444134, 4.087141, 0.352714], [0.539366, 0.012117, 2.005605], [2.42463, 3.059361, 2.005605], [1.238866, 1.595859, 4.363924], [4.001878, 1.17044, 3.625945], [1.681122, 4.51256, 4.396475], [4.444134, 4.087141, 3.658495], [5.143634, -0.012117, 6.016815], [3.25837, 2.623639, 6.016815], [-0.0, -0.0, -0.0], [2.8415, 2.8415, -0.0], [-0.0, -0.0, 4.01121], [2.8415, 2.8415, 4.01121], [2.89705, -0.227047, 2.005605], [-0.059373, 2.71347, 2.005605], [2.78595, 0.227047, 6.016815], [0.059373, 2.96953, 6.016815]]}}], "superlattice": {"thicknesses_A": {"Ca₀.₅Pb₀.₅SnO₃": 22.1, "Na₀.₅Ag₀.₅TaO₃": 25.2}, "atoms_held": [1, 3, 6, 8, 11, 14, 17, 20, 23, 26, 29, 31, 34, 36, 39, 42, 45, 48, 51, 53, 56, 59, 63, 66, 70, 73, 76, 79, 82, 85, 89, 92, 95, 98, 102, 105, 108, 111, 115, 118], "structure_before_relaxing_A": {"symbols": ["O", "O", "O", "O", "O", "O", "O", "O", "O", "O", "O", "O", "O", "O", "O", "O", "O", "O", "O", "O", "O", "O", "O", "O", "O", "O", "O", "O", "O", "O", "O", "O", "O", "Sn", "Sn", "Sn", "Sn", "Sn", "Sn", "Sn", "Sn", "Sn", "Sn", "Sn", "Ca", "Ca", "Ca", "Pb", "Pb", "Pb", "Ca", "Ca", "Pb", "Pb", "Pb", "O", "O", "O", "O", "O", "O", "O", "O", "O", "O", "O", "O", "O", "O", "O", "O", "O", "O", "O", "O", "O", "O", "O", "O", "O", "O", "O", "O", "O", "O", "O", "O", "O", "O", "O", "O", "O", "O", "O", "Ta", "Ta", "Ta", "Ta", "Ta", "Ta", "Ta", "Ta", "Ta", "Ta", "Ta", "Ta", "Ta", "Na", "Na", "Na", "Ag", "Ag", "Ag", "Na", "Na", "Na", "Na", "Ag", "Ag", "Ag"], "cell": [[5.683, 0.0, 0.0], [0.0, 5.683, 0.0], [0.0, 0.0, 47.240013]], "positions": [[1.238866, 1.595859, 46.887298], [1.238866, 1.595859, 7.669705], [1.238866, 1.595859, 15.692125], [4.001878, 1.17044, 8.407685], [4.001878, 1.17044, 16.430105], [1.681122, 4.51256, 46.854747], [1.681122, 4.51256, 7.637154], [1.681122, 4.51256, 15.659574], [4.444134, 4.087141, 8.375134], [4.444134, 4.087141, 16.397554], [0.539366, 0.012117, 2.005605], [0.539366, 0.012117, 10.028025], [0.539366, 0.012117, 18.050445], [2.42463, 3.059361, 2.005605], [2.42463, 3.059361, 10.028025], [2.42463, 3.059361, 18.050445], [1.238866, 1.595859, 4.363924], [1.238866, 1.595859, 12.386344], [1.238866, 1.595859, 20.408764], [4.001878, 1.17044, 3.625945], [4.001878, 1.17044, 11.648365], [4.001878, 1.17044, 19.670785], [1.681122, 4.51256, 4.396475], [1.681122, 4.51256, 12.418895], [1.681122, 4.51256, 20.441315], [4.444134, 4.087141, 3.658495], [4.444134, 4.087141, 11.680915], [4.444134, 4.087141, 19.703335], [5.143634, 5.670883, 6.016815], [5.143634, 5.670883, 14.039235], [3.25837, 2.623639, 6.016815], [3.25837, 2.623639, 14.039235], [3.25837, 2.623639, 22.061655], [0.0, 0.0, 0.0], [0.0, 0.0, 8.02242], [0.0, 0.0, 16.04484], [2.8415, 2.8415, 8.02242], [2.8415, 2.8415, 16.04484], [0.0, 0.0, 4.01121], [0.0, 0.0, 12.03363], [0.0, 0.0, 20.05605], [2.8415, 2.8415, 4.01121], [2.8415, 2.8415, 12.03363], [2.8415, 2.8415, 20.05605], [2.89705, 5.455953, 2.005605], [2.89705, 5.455953, 10.028025], [2.89705, 5.455953, 18.050445], [5.623627, 2.71347, 2.005605], [5.623627, 2.71347, 10.028025], [5.623627, 2.71347, 18.050445], [2.78595, 0.227047, 6.016815], [2.78595, 0.227047, 14.039235], [0.059373, 2.96953, 6.016815], [0.059373, 2.96953, 14.039235], [0.059373, 2.96953, 22.061655], [1.438459, 1.404455, 23.762817], [1.438459, 1.404455, 31.510004], [1.438459, 1.404455, 39.257191], [4.243783, 1.403719, 24.233623], [4.243783, 1.403719, 31.98081], [4.243783, 1.403719, 39.727997], [4.243783, 1.403719, 0.235171], [1.439217, 4.279281, 23.763281], [1.439217, 4.279281, 31.510468], [1.439217, 4.279281, 39.257655], [4.244541, 4.278545, 24.234087], [4.244541, 4.278545, 31.981274], [4.244541, 4.278545, 39.728461], [4.244541, 4.278545, 0.235635], [0.346023, 0.000464, 25.935249], [0.346023, 0.000464, 33.682436], [0.346023, 0.000464, 41.429623], [2.486851, 2.841299, 25.935249], [2.486851, 2.841299, 33.682436], [2.486851, 2.841299, 41.429623], [1.438459, 1.404455, 28.10768], [1.438459, 1.404455, 35.854867], [1.438459, 1.404455, 43.602054], [4.243783, 1.403719, 27.636874], [4.243783, 1.403719, 35.384061], [4.243783, 1.403719, 43.131248], [1.439217, 4.279281, 28.107216], [1.439217, 4.279281, 35.854403], [1.439217, 4.279281, 43.60159], [4.244541, 4.278545, 27.63641], [4.244541, 4.278545, 35.383597], [4.244541, 4.278545, 43.130784], [5.336977, 5.682536, 22.061655], [5.336977, 5.682536, 29.808842], [5.336977, 5.682536, 37.556029], [5.336977, 5.682536, 45.303216], [3.196149, 2.841701, 29.808842], [3.196149, 2.841701, 37.556029], [3.196149, 2.841701, 45.303216], [0.0, -0.0, 23.998452], [0.0, -0.0, 31.745639], [0.0, -0.0, 39.492826], [2.8415, 2.8415, 23.998452], [2.8415, 2.8415, 31.745639], [2.8415, 2.8415, 39.492826], [2.8415, 2.8415, 0.0], [0.0, -0.0, 27.872045], [0.0, -0.0, 35.619232], [0.0, -0.0, 43.366419], [2.8415, 2.8415, 27.872045], [2.8415, 2.8415, 35.619232], [2.8415, 2.8415, 43.366419], [2.867052, 5.682879, 25.935249], [2.867052, 5.682879, 33.682436], [2.867052, 5.682879, 41.429623], [5.65067, 2.841416, 25.935249], [5.65067, 2.841416, 33.682436], [5.65067, 2.841416, 41.429623], [2.815948, 0.000121, 22.061655], [2.815948, 0.000121, 29.808842], [2.815948, 0.000121, 37.556029], [2.815948, 0.000121, 45.303216], [0.03233, 2.841584, 29.808842], [0.03233, 2.841584, 37.556029], [0.03233, 2.841584, 45.303216]]}, "structure_after_relaxing_A": {"symbols": ["O", "O", "O", "O", "O", "O", "O", "O", "O", "O", "O", "O", "O", "O", "O", "O", "O", "O", "O", "O", "O", "O", "O", "O", "O", "O", "O", "O", "O", "O", "O", "O", "O", "Sn", "Sn", "Sn", "Sn", "Sn", "Sn", "Sn", "Sn", "Sn", "Sn", "Sn", "Ca", "Ca", "Ca", "Pb", "Pb", "Pb", "Ca", "Ca", "Pb", "Pb", "Pb", "O", "O", "O", "O", "O", "O", "O", "O", "O", "O", "O", "O", "O", "O", "O", "O", "O", "O", "O", "O", "O", "O", "O", "O", "O", "O", "O", "O", "O", "O", "O", "O", "O", "O", "O", "O", "O", "O", "O", "Ta", "Ta", "Ta", "Ta", "Ta", "Ta", "Ta", "Ta", "Ta", "Ta", "Ta", "Ta", "Ta", "Na", "Na", "Na", "Ag", "Ag", "Ag", "Na", "Na", "Na", "Na", "Ag", "Ag", "Ag"], "cell": [[5.683, 0.0, 0.0], [0.0, 5.683, 0.0], [0.0, 0.0, 47.240013]], "positions": [[1.294707, 1.63472, 47.00236], [1.238866, 1.595859, 7.669705], [1.236621, 1.598318, 15.699158], [4.001878, 1.17044, 8.407685], [3.994409, 1.164735, 16.420907], [1.664196, 4.439919, 47.022216], [1.681122, 4.51256, 7.637154], [1.678729, 4.512724, 15.65785], [4.444134, 4.087141, 8.375134], [4.437365, 4.094804, 16.39175], [0.52446, 0.029917, 2.000606], [0.539366, 0.012117, 10.028025], [0.52919, -0.00486, 18.046142], [2.492816, 2.994755, 1.966878], [2.42463, 3.059361, 10.028025], [2.44791, 3.069787, 18.051476], [1.242582, 1.594253, 4.358604], [1.238866, 1.595859, 12.386344], [1.1747, 1.642447, 20.309254], [4.015432, 1.190427, 3.599815], [4.001878, 1.17044, 11.648365], [4.011564, 1.163352, 19.659186], [1.674177, 4.513174, 4.367529], [1.681122, 4.51256, 12.418895], [1.597518, 4.42943, 20.453142], [4.423512, 4.104028, 3.640889], [4.444134, 4.087141, 11.680915], [4.459262, 4.049953, 19.803056], [5.14296, 5.67776, 6.010925], [5.143634, 5.670883, 14.039235], [3.254688, 2.626746, 6.010414], [3.25837, 2.623639, 14.039235], [3.136513, 2.685431, 22.103312], [0.007951, -0.003578, -2.9e-05], [0.0, 0.0, 8.02242], [-0.004233, -0.000183, 16.041838], [2.8415, 2.8415, 8.02242], [2.845736, 2.842877, 16.044832], [-0.007527, 0.005213, 4.003063], [0.0, 0.0, 12.03363], [0.004017, -0.000117, 20.051695], [2.836718, 2.843942, 4.000418], [2.8415, 2.8415, 12.03363], [2.836091, 2.810533, 20.060093], [2.888976, 5.469304, 1.967749], [2.89705, 5.455953, 10.028025], [2.89331, 5.458143, 18.032688], [5.596125, 2.735334, 1.966351], [5.623627, 2.71347, 10.028025], [5.643769, 2.714491, 18.07052], [2.779265, 0.224635, 6.010748], [2.78595, 0.227047, 14.039235], [0.057922, 2.962449, 6.011277], [0.059373, 2.96953, 14.039235], [0.092108, 3.014961, 21.977029], [1.383661, 1.429348, 23.824445], [1.438459, 1.404455, 31.510004], [1.50484, 1.3275, 39.271624], [4.22696, 1.363245, 24.300816], [4.243783, 1.403719, 31.98081], [4.331228, 1.475635, 39.745475], [4.058138, 1.3018, 0.389536], [1.503762, 4.304847, 23.761409], [1.439217, 4.279281, 31.510468], [1.378339, 4.203953, 39.226165], [4.304054, 4.201683, 24.23619], [4.244541, 4.278545, 31.981274], [4.153376, 4.353458, 39.719577], [4.342222, 4.153087, 0.35867], [0.350415, -0.089427, 25.952475], [0.346023, 0.000464, 33.682436], [0.358497, -0.093225, 41.421815], [2.488794, 2.824896, 25.952195], [2.486851, 2.841299, 33.682436], [2.492769, 2.809139, 41.425439], [1.502801, 1.317781, 28.093421], [1.438459, 1.404455, 35.854867], [1.513423, 1.323419, 43.572738], [4.307555, 1.4669, 27.615496], [4.243783, 1.403719, 35.384061], [4.310582, 1.441378, 43.074547], [1.341221, 4.184772, 28.153096], [1.439217, 4.279281, 35.854403], [1.394234, 4.19106, 43.636772], [4.137837, 4.359188, 27.659276], [4.244541, 4.278545, 35.383597], [4.180795, 4.317147, 43.121238], [5.298617, 5.66306, 22.103711], [5.339884, 5.702379, 29.810292], [5.336977, 5.682536, 37.556029], [5.294678, 5.687676, 45.26775], [3.206264, 2.831718, 29.80799], [3.196149, 2.841701, 37.556029], [3.256637, 2.795423, 45.30267], [-0.021235, 0.131522, 24.022856], [0.0, 0.0, 31.745639], [0.008633, 0.142312, 39.501371], [2.858533, 2.955248, 24.017271], [2.8415, 2.8415, 31.745639], [2.835269, 2.985267, 39.486692], [2.808453, 2.840019, -0.033375], [-0.164151, 0.002564, 27.852026], [0.0, 0.0, 35.619232], [-0.136186, 0.00158, 43.351932], [2.673513, 2.83566, 27.90763], [2.8415, 2.8415, 35.619232], [2.714721, 2.834056, 43.36915], [2.762497, 5.797314, 25.984153], [2.867052, 5.682879, 33.682436], [2.807871, 5.821642, 41.41271], [5.628055, 2.89216, 26.007057], [5.65067, 2.841416, 33.682436], [5.61893, 2.915793, 41.427124], [2.808977, 0.151889, 22.015677], [2.747441, -0.023264, 29.823462], [2.815948, 0.000121, 37.556029], [2.780846, -0.007378, 45.232734], [-0.022183, 2.832669, 29.851736], [0.03233, 2.841584, 37.556029], [-0.01334, 2.846983, 45.268365]]}}, "run_times": ["r²SCAN relaxation of a strained layer in the DFT code, 4 runs (20 atoms): 82 to 118 s each on 16 vCPUs (Intel Xeon).", "r²SCAN bands and permittivity of a strained layer in the DFT code, 2 runs (20 atoms): 89 to 100 s each on 16 vCPUs (Intel Xeon).", "r²SCAN, HSE06, dielectric-dependent hybrid and spin–orbit levels of a strained layer in the DFT code, 2 runs (20 atoms): 228 to 258 s each on 16 vCPUs (Intel Xeon).", "r²SCAN relaxation of the superlattice (120 atoms): 355 s on 16 vCPUs (Intel Xeon)."]}